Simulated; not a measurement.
{"formula": "MgTiSiO5", "space_group": "Cc", "property": "orbital make-up of the electronic states", "method": {"name": "r²SCAN, with Löwdin's projections of the states", "program": "our DFT code", "known_error": "In our tests on 61 crystals, our DFT code and VASP agreed within 0.05 eV on a centre and 1 point on a share nine times in ten, but another choice of orbitals often changes a share by 10 to 60% of itself, and typically moves a centre by 0.1 eV, or by 0.3 for an early metal's d and 0.7 for a metal's p."}, "notes": ["Our DFT code projects the states on free atoms' orbitals, made orthogonal by Löwdin's method, and our own script averages over energy, so counts and shares are approximate.", "A shell's centre is the mean energy of the middle 80% of its filled states, over all its element's atoms, and its marks are the means around their 10% and 90% points. Its count includes its share of the bonds, so a formally empty shell has one too.", "What a shell has below the lowest energy that is counted, as in the 2s bands of N, O and F, is left out, so its count can be short.", "Energies are from the valence-band top, and states are counted down to −12 eV. A shell may have gaps between its marks, so its centre is a mean and needn't be a level. Weight in a distant band can pull a mark far out, and the centre too.", "The shares of the highest filled and the lowest empty state are means over any states that are degenerate with them. Those within 0.3 eV can differ, since a flatter band nearby can outweigh that state.", "The rest of the states lies in shells that aren't named, such as most elements' outer s, or in no orbital, as between the atoms. Most metals' empty p shells aren't projected on, so their neighbours' counts and shares take in part of that weight.", "The remaining notes are on the crystal's structure and ground state.", "In a wide-gap oxide of Ti, V, Nb, Ta, Mo or W, the gap in r²SCAN is typically 0 to 15% below the measured edge of absorption, by our tests."], "caution": "The crystal's structure or ground state is in some doubt; see the notes after the results.", "structure": {"cell": {"a": 6.817, "b": 8.139, "c": 7.076, "beta": 115.12}, "sites": [["Mg", "4a", 0, 0.1771, 0], ["Ti", "4a", 0.0668, 0.5108, 0.3018], ["Si", "4a", 0.0835, 0.1583, 0.5641], ["O", "4a", 0.0221, 0.2549, 0.7336], ["O", "4a", 0.0647, 0.4149, 0.0656], ["O", "4a", 0.1728, 0.2883, 0.4447], ["O", "4a", 0.2486, 0.0078, 0.681], ["O", "4a", 0.3795, 0.447, 0.901]], "relaxed_in": "r²SCAN", "starting_structure": "a calculated one from the Alexandria database"}, "values": {"filled_shells": {"Ti 3d": {"electrons_per_atom": 1.9, "centre_eV": -3.2, "lower_mark_eV": -5.2, "upper_mark_eV": -1.2}, "Si 3p": {"electrons_per_atom": 0.9, "centre_eV": -4.09, "lower_mark_eV": -5.0, "upper_mark_eV": -1.9}, "O 2p": {"electrons_per_atom": 5.1, "centre_eV": -2.4, "lower_mark_eV": -5.0, "upper_mark_eV": -0.5}}, "shares_within_0.3_eV_of_the_valence_band_top_percent": {"O 2p": 96, "Ti 3d": 2, "the rest": 2}, "shares_within_0.3_eV_of_the_conduction_band_bottom_percent": {"Ti 3d": 87, "O 2p": 9, "Si 3p": 1, "the rest": 4}, "shares_of_the_highest_filled_state_percent": {"O 2p": 96, "Ti 3d": 2, "the rest": 1}, "shares_of_the_lowest_empty_state_percent": {"Ti 3d": 85, "O 2p": 8, "the rest": 7}}, "ground_state": {"method": "r²SCAN", "program": "our DFT code", "energy_above_hull_meV_per_atom": 62, "magnetic_order": "none"}, "notes_on_the_results": {"notes": ["The remaining notes are on the crystal's structure and ground state.", "The crystal's relaxation moved far from the starting structure."]}, "run_times": {"this_property": ["Our DFT code, r²SCAN single point with density of states (16 atoms, 100 k-points, 1,089-point k-mesh for the density of states): 41 s on 16 vCPUs (AMD EPYC)."]}}